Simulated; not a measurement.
{"formula": "Ti2Se2S", "space_group": "R-3m", "property": "orbital make-up of the electronic states", "method": {"name": "r²SCAN+rVV10, with Löwdin's projections of the states", "program": "our DFT code", "known_error": "In our tests on 61 crystals, our DFT code and VASP agreed within 0.05 eV on a centre and 1 point on a share nine times in ten, but another choice of orbitals often changes a share by 10 to 60% of itself, and typically moves a centre by 0.1 eV, or by 0.3 for an early metal's d and 0.7 for a metal's p."}, "notes": ["Our DFT code projects the states on free atoms' orbitals, made orthogonal by Löwdin's method, and our own script averages over energy, so counts and shares are approximate.", "A shell's centre is the mean energy of the middle 80% of its filled states, over all its element's atoms, and its marks are the means around their 10% and 90% points. Its count includes its share of the bonds, so a formally empty shell has one too.", "Energies are from the Fermi level, and states are counted down to −17 eV. A shell may have gaps between its marks, so its centre is a mean and needn't be a level. Weight in a distant band can pull a mark far out, and the centre too.", "Densities of states are of both spins, and are converged to about 5%, except beside narrow peaks and in dips. Those at the Fermi level are averaged over about 0.1 eV, so beside a steep edge they take in its tail.", "The rest of the states lies in shells that aren't named, such as most elements' outer s, or in no orbital, as between the atoms. Most metals' empty p shells aren't projected on, so their neighbours' counts and shares take in part of that weight.", "These states are calculated without spin–orbit coupling, which would split Se 4p."], "structure": {"cell": {"a": 3.527, "c": 26.632}, "sites": [["Ti", "6c", 0, 0, 0.3852], ["Se", "6c", 0, 0, 0.2237], ["S", "3a", 0, 0, 0]], "relaxed_in": "r²SCAN+rVV10", "starting_structure": "a calculated one from the Alexandria database"}, "values": {"filled_shells": {"Ti 3d": {"electrons_per_atom": 2.9, "centre_eV": -3.07, "lower_mark_eV": -8.1, "upper_mark_eV": -0.4}, "Se 4p": {"electrons_per_atom": 4.4, "centre_eV": -3.18, "lower_mark_eV": -5.0, "upper_mark_eV": -1.7}, "S 3p": {"electrons_per_atom": 4.6, "centre_eV": -6.12, "lower_mark_eV": -7.4, "upper_mark_eV": -4.0}}, "states_at_the_fermi_level_per_eV_per_atom": 0.4, "mean_states_per_eV_per_atom_in_ranges_from_the_fermi_level": {"−1.5 to 0 eV": 0.31, "−0.3 to 0 eV": 0.3, "0 to 0.3 eV": 0.54, "0 to 1.5 eV": 1.22}, "shares_at_the_fermi_level_percent": {"Ti 3d": 74, "Se 4p": 17, "S 3p": 5, "the rest": 4}, "states_at_the_fermi_level_per_eV_per_atom_of_its_element": {"Ti 3d": 0.73, "Se 4p": 0.17, "S 3p": 0.094}}, "ground_state": {"method": "r²SCAN+rVV10", "program": "our DFT code", "energy_above_hull_meV_per_atom": 73, "magnetic_order": "none"}, "notes_on_the_results": {"notes": ["Within 1.5 eV of the Fermi level the density of states, per eV and atom and averaged over about 0.1 eV, is highest (1.93) at +1.15 eV. Within 1.5 eV of the Fermi level it is lowest (0.18) at −1.40 eV."]}, "run_times": {"this_property": ["Our DFT code, r²SCAN+rVV10 single point with density of states (5 atoms, 12×12×12 k-mesh, 22×22×22 k-mesh for the density of states): 21 s on 16 vCPUs (AMD EPYC)."]}}